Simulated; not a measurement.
{"formula": "Y(TeO3)F", "space_group": "P2_1/m", "property": "relaxed structure and formation energy", "method": {"name": "r²SCAN", "program": "dft", "known_error": "On oxides and halides in our tests, it missed measured formation enthalpies by 0.07 eV per atom and volumes by 1% on average. Its competing phases and elements may have used any of our builds. Put on one zero, their energies agreed within 0.13 meV per atom in nine of ten, but about one magnetic run in fifty ended in another state."}, "notes": ["A learned potential took the relaxation's first steps, and DFT finished it. No distortion of lower symmetry was looked for, except any that an order of spins or orbitals brings, so the crystal may be unstable against one.", "The values with spin–orbit coupling rest on a further run, with no atom moved. All the others leave it out.", "The hull is built from a list of measured and predicted phases of these elements, in the same method. Most of those were relaxed by a learned potential and then loosely by DFT, which in a few left the potential's cell as it was.", "In our tests the cohesive energies of 22 transition metals missed by 0.4 eV per atom on average, and a compound carries its elements' errors in proportion.", "A label such as O1 counts that element's sites, in the structure's order.", "The formation energy is relative to hcp Y (ferromagnetic in r²SCAN, unlike the real metal; the moments lower that metal by about 40 meV per Y atom), trigonal Te, O₂ molecules and F₂ molecules.", "Our list of phases has no other structure of this formula, so none was compared.", "The gap in r²SCAN is typically 20 to 30% too narrow, by our tests."], "values": {"formation_energy_eV_per_atom": -2.663, "energy_above_hull_meV_per_atom": 26, "cohesive_energy_eV_per_atom": 5.29, "band_gap_eV": 3.63, "gap_is_direct": false, "least_direct_gap_eV": 3.72, "density_g_per_cm3": 4.45, "volume_Å3_per_atom": 17.65, "magnetic_order": "none", "formation_energy_with_spin_orbit_eV_per_atom": -2.654, "band_gap_with_spin_orbit_eV": 3.62, "least_direct_gap_with_spin_orbit_eV": 3.7, "dimensions_of_bonding": 3, "is_polar": false, "nearest_neighbours_Å": {"Te–O": 1.84, "Y–F": 2.2}, "neighbours": {"Y": "2 F at 2.20 and 2.22 Å and 5 O (1 at 2.27, 2 at 2.29 and 2 at 2.42 Å) [YF₂O₅ pentagonal bipyramid]", "Te": "3 O (1 at 1.84 and 2 at 1.88 Å) [TeO₃ trigonal pyramid]", "O1": "1 Te at 1.84 Å and 1 Y at 2.27 Å", "O2": "1 Te at 1.88 Å and 2 Y at 2.29 and 2.42 Å", "F": "2 Y at 2.20 and 2.22 Å (178° apart)"}, "shortest_distances_of_other_pairs_Å": {"Y–Y": 3.92}, "lowest_mixture_of_other_formulas": [{"formula": "Y2Te4O11", "space_group": "C2/c", "share_of_atoms": 0.708, "formation_energy_eV_per_atom": -1.995, "structure_is_from": "the Materials Project"}, {"formula": "Y3O2F5", "space_group": "Pnma", "share_of_atoms": 0.208, "formation_energy_eV_per_atom": -4.333, "structure_is_by_analogy": true}, {"formula": "YF3", "space_group": "Pnma", "share_of_atoms": 0.083, "formation_energy_eV_per_atom": -4.486, "structure_is_from": "the Materials Project"}], "energy_above_that_mixture_meV_per_atom": 26}, "structure": {"cell": {"a": 4.41, "b": 7.089, "c": 6.786, "beta": 93.32}, "sites": [["Y", "2e", 0.0398, 0.25, 0.1215], ["Te", "2e", 0.79, 0.25, 0.6444], ["O", "2e", 0.0749, 0.25, 0.4563], ["O", "4f", 0.0482, 0.5681, 0.1777], ["F", "2e", 0.5379, 0.25, 0.126]], "relaxed_in": "r²SCAN", "before_relaxation": {"source": "a calculated one, made by putting other elements into a structure from the Materials Project or the Crystallography Open Database and relaxing it with the learned potential PET-OMat", "space_group": "P2_1/m", "cell": {"a": 4.447, "b": 7.171, "c": 6.81, "beta": 95.78}, "sites": [["Y", "2e", 0.0394, 0.25, 0.1218], ["Te", "2e", 0.7924, 0.25, 0.6358], ["O", "2e", 0.0897, 0.25, 0.4602], ["O", "4f", 0.0544, 0.5679, 0.1767], ["F", "2e", 0.5382, 0.25, 0.1303]]}}, "notes_on_the_results": {"notes": ["Through its 5 O and 2 F, Y shares edges with 2 Y and 1 Te, and corners with 2 Y and 3 Te. Through its 3 O, Te shares an edge with 1 Y, and corners with 3 Y.", "No moments survive from a start with parallel spins.", "The band gap is indirect, from a point near k = (0.5, 0.29, 0) to the zone-boundary point k = (0.5, 0, −0.5). The least direct gap lies at the zone-boundary point k = (0.5, 0, −0.5). Here k is in the reciprocal axes of the conventional cell."]}, "run_times": {"relaxation_and_ground_state": ["The learned potential PET-MAD, first guess at the structure, which DFT may not use (12 atoms): 12 s on 4 vCPUs (Intel Xeon).", "r²SCAN single point, 3 runs (12 atoms): from 12 s (36 k-points) to 19 s (180 k-points) on 4 vCPUs, summing to 46 s.", "r²SCAN relaxation (12 atoms, 48 k-points, 7 steps): 11 s on 4 vCPUs (Intel Xeon 6975P-C).", "r²SCAN single point with band energies, 2 runs (12 atoms, 48 k-points): 12 s (bands at 103 k-points) and 26 s (bands at 14 k-points) on 4 vCPUs.", "r²SCAN+SOC single point with band energies (12 atoms, 36 k-points, bands at 14 k-points): 16 s on 4 vCPUs (Intel Xeon 6975P-C).", "Together these used 8.2 vCPU-minutes."]}}